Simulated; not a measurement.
{"formula": "Na7Al(CO3)2(HCO3)2F4", "space_group": "P-1", "property": "elastic stiffness", "method": {"name": "r²SCAN, from the stresses under strains of about 1% with the atoms relaxed, at 0 K", "program": "dft", "known_error": "In our tests of r²SCAN on semiconductors and insulators without moments, the bulk modulus was typically 6% from the measured one (167 crystals), and the shear modulus 4%, mostly too high (57)."}, "notes": ["The constants are the independent ones, in Voigt's notation, with x along a and y in the plane of a and b.", "The first three moduli are a polycrystal's, as Hill's means of Reuss's and Voigt's bounds, and they give the sound speeds and the Debye temperature. The hydrostatic bulk modulus is a single crystal's, in the limit of zero pressure. The minimum conductivity is Cahill's estimate of what vibrations alone would carry in the same solid fully disordered, at high temperature, and isn't the crystal's.", "An elastically stable crystal can still have unstable vibrations.", "The remaining notes are on the crystal's structure and ground state.", "The gap in r²SCAN is typically 20 to 30% too narrow, by our tests."], "caution": "Some of these results are doubtful; see the notes after them.", "structure": {"cell": {"a": 6.418, "b": 6.602, "c": 8.791, "alpha": 80.32, "beta": 82.55, "gamma": 61.93}, "sites": [["Na", "1a", 0, 0, 0], ["Na", "1c", 0, 0.5, 0], ["Na", "1d", 0.5, 0, 0], ["Na", "2i", 0.3414, 0.3849, 0.6418], ["Na", "2i", 0.3417, 0.8813, 0.6439], ["Al", "1e", 0.5, 0.5, 0], ["H", "2i", -0.0026, 0.7636, 0.5075], ["C", "2i", 0.1754, 0.1126, 0.2998], ["C", "2i", 0.1845, 0.6119, 0.2851], ["O", "2i", 0.0291, 0.7662, 0.6184], ["O", "2i", 0.0273, 0.2591, 0.6615], ["O", "2i", 0.16, 0.132, 0.1568], ["O", "2i", 0.2164, 0.6082, 0.1354], ["O", "2i", 0.3534, 0.4946, 0.3733], ["O", "2i", 0.3596, 0.9929, 0.3732], ["F", "2i", 0.3596, 0.3921, 0.8916], ["F", "2i", 0.3661, 0.7864, 0.8935]], "relaxed_in": "r²SCAN", "starting_structure": "a measured one from the Crystallography Open Database"}, "values": {"bulk_modulus_GPa": 54.1, "shear_modulus_GPa": 27.6, "young_modulus_GPa": 70.8, "poisson_ratio": 0.28, "elastically_stable": true, "elastic_constants_GPa": {"C11": 85.8, "C12": 38.2, "C13": 32.7, "C22": 86.4, "C23": 29.4, "C33": 150, "C44": 29.7, "C55": 26.9, "C66": 31.4, "C14": 2.1, "C15": 3.7, "C16": -12.9, "C24": 2.2, "C25": -1.9, "C26": -12.3, "C34": 15.0, "C35": 1.9, "C36": -6.6, "C45": -16.8, "C46": -1.8, "C56": 1.3}, "density_g_per_cm3": 2.6, "hydrostatic_bulk_modulus_GPa": 50.1, "bulk_modulus_bounds_GPa": [50.1, 58.0], "shear_modulus_bounds_GPa": [22.8, 32.4], "universal_anisotropy_index": 2.2, "bulk_over_shear_modulus": 1.96, "young_moduli_along_x_y_z_GPa": [63.5, 65.6, 122], "linear_compressibilities_along_x_y_z_per_TPa": [8.01, 7.59, 4.37], "longitudinal_sound_speed_km_per_s": 5.91, "transverse_sound_speed_km_per_s": 3.26, "mean_sound_speed_km_per_s": 3.63, "debye_temperature_K": 490, "minimum_lattice_thermal_conductivity_W_per_m_K": 1.4}, "measured": ["Measured: density 2.56 g/cm³ (barentsite).", "Measured: density 2.55 g/cm³ (barentsite, calculated from X-ray cell).", "Measured: density 2.55 g/cm³ (barentsite, from X-ray cell)."], "ground_state": {"method": "r²SCAN", "program": "dft", "energy_above_hull_meV_per_atom": 0, "magnetic_order": "none"}, "notes_on_the_results": {"notes": ["The crystal is so anisotropic that its polycrystal's shear modulus, and what follows from that, is only a rough guide."]}, "run_times": {"this_property": ["r²SCAN relaxation in a fixed cell for the elastic constants, 13 runs (30 atoms, 75 k-points): from 17 s (3 steps) to 42 s (6 steps) on 16 vCPUs (AMD EPYC), summing to 6.9 min."]}}